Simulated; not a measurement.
{"formula": "C12H8CdI2N4O", "space_group": "P2_1", "property": "Bader charges", "method": {"name": "r²SCAN+rVV10, with Bader's analysis of the density", "program": "our DFT code", "known_error": "In our tests on over 100 crystals, our DFT code's and VASP's mean charges of an element differed by 0.01 e in the median, and by about 0.3 e at most, in perchlorates, where our DFT code's match a calculation with all the electrons."}, "notes": ["Sites are numbered by element in the order of the structure's list, and are given only where an element's atoms differ by 0.05 e or more.", "A Bader charge is not an oxidation state: in a salt it's usually smaller, and in an alloy it also counts how the atoms share the space.", "Our own script averages the atoms' charges, and gives any maximum of the density on a bond between two like atoms of a non-metal or metalloid to those atoms.", "The values leave out spin–orbit coupling.", "The remaining notes are on the crystal's structure and ground state.", "The gap in r²SCAN+rVV10 is typically 20 to 30% too narrow, by our tests.", "With spin–orbit coupling a gap in r²SCAN+rVV10 is usually too narrow, so it needn't be nearer the real one than the gap without."], "caution": "The crystal's structure or ground state is in some doubt; see the notes after the results.", "values": {"mean_charges_e": {"Cd": 1.05, "C": 0.38, "O": -1.14, "N": -1.04, "H": 0.11, "I": -0.57}, "charges_of_unlike_sites_e": {"C1": 0.0, "C2": 0.53, "C3": 0.02, "C4": 1.15, "C5": 0.55, "C6": 0.0, "C7": 1.19, "C8": 0.59, "C9": 0.56, "C10": 0.0, "C11": -0.02, "C12": -0.02, "N1": -1.33, "N2": -0.73, "N3": -0.8, "N4": -1.31}, "mean_basin_volumes_Å3": {"Cd": 19.2, "C": 9.9, "O": 14.3, "N": 14.4, "H": 6.7, "I": 55.0}}, "structure": {"cell": {"a": 6.912, "b": 14.027, "c": 8.768, "beta": 112}, "sites": [["Cd", "2a", 0.0517, -0.0014, 0.4938], ["C", "2a", 0.0199, 0.7558, 0.1356], ["C", "2a", 0.0524, 0.813, 0.2711], ["C", "2a", 0.086, 0.2941, 0.0207], ["C", "2a", 0.1141, 0.2358, 0.1629], ["C", "2a", 0.1225, 0.4388, 0.8915], ["C", "2a", 0.159, 0.3875, 0.0348], ["C", "2a", 0.2063, 0.1976, 0.4128], ["C", "2a", 0.3007, 0.2017, 0.5902], ["C", "2a", 0.3585, 0.1188, 0.8287], ["C", "2a", 0.4144, 0.28, 0.6736], ["C", "2a", 0.477, 0.1933, 0.9229], ["C", "2a", 0.4966, 0.7752, 0.156], ["O", "2a", 0.2244, 0.2686, 0.3169], ["N", "2a", 0.0166, 0.4031, 0.7416], ["N", "2a", 0.0388, 0.1509, 0.1645], ["N", "2a", 0.0988, 0.1265, 0.3266], ["N", "2a", 0.271, 0.1228, 0.6655], ["H", "2a", 0.0781, 0.6833, 0.1516], ["H", "2a", 0.1373, 0.7865, 0.3946], ["H", "2a", 0.1767, 0.5115, 0.8966], ["H", "2a", 0.2417, 0.4198, 0.1537], ["H", "2a", 0.3326, 0.0535, 0.8847], ["H", "2a", 0.4076, 0.8346, 0.0849], ["H", "2a", 0.4314, 0.3424, 0.6066], ["H", "2a", 0.4544, 0.6871, 0.9442], ["I", "2a", 0.2681, 0.8583, 0.7173], ["I", "2a", 0.3387, 0.5511, 0.5148]], "relaxed_in": "r²SCAN+rVV10", "starting_structure": "a measured one from the Crystallography Open Database"}, "ground_state": {"method": "r²SCAN+rVV10", "program": "our DFT code", "energy_above_hull_meV_per_atom": 259, "magnetic_order": "none"}, "notes_on_the_results": {"notes": ["The basins leave out 5% of the cell, where the density is under 0.001 electrons per bohr³.", "The remaining notes are on the crystal's structure and ground state.", "The ground state's band edges weren't searched for again with spin–orbit coupling, so its gap with that may be too wide."]}, "run_times": {"this_property": ["Our DFT code, r²SCAN+rVV10 single point with Bader charges (56 atoms, 60 k-points): 62 s on 16 vCPUs (AMD EPYC)."]}}